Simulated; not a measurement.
{"formula": "Sr3Cu2O6", "space_group": "I4/mmm", "property": "altermagnetism and spin splitting", "method": {"name": "r²SCAN", "program": "dft", "known_error": "Its classing of a given order agreed with a second analysis for all 137 antiferromagnets in our tests, so it is as sure as the calculated order and structure."}, "notes": ["These values belong to the calculated collinear order, which may well not be the real one, and another order would have others.", "The remaining notes are on the crystal's structure and ground state.", "Without a U, r²SCAN can turn an insulating oxide or halide with moments into a metal.", "r²SCAN can give a metal moments that are too large, or that the real one lacks, and can choose the wrong order."], "structure": {"cell": {"a": 3.844, "c": 19.873}, "sites": [["Sr", "2a", 0, 0, 0], ["Sr", "4e", 0, 0, 0.1791], ["Cu", "4e", 0, 0, 0.401], ["O", "4e", 0, 0, 0.3035], ["O", "8g", 0, 0.5, 0.0861]], "relaxed_in": "r²SCAN", "starting_structure": "a calculated one from the Alexandria database"}, "values": {"is_altermagnet": false, "largest_spin_moment_within_a_sphere_μB": 0.68}, "ground_state": {"method": "r²SCAN", "program": "dft", "energy_above_hull_meV_per_atom": 62, "magnetic_order": "antiferromagnetic"}, "notes_on_the_results": {"notes": ["In the calculated order, spins are opposed in all of the Cu–Cu pairs at 3.84 Å and in all at 3.94 Å. The real crystal's pattern can be another.", "It isn't an altermagnet, since a translation takes one spin's atoms to the other's, which makes the two spins' bands the same at every k-point. None of the orders that were searched is one."]}}